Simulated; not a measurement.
{"formula": "CsV(SO4)2", "space_group": "P-3", "property": "relaxed structure and formation energy", "method": {"name": "r²SCAN+U (U = 1 eV on V)", "program": "dft", "known_error": "On oxides and halides with a U in our tests, it missed measured formation enthalpies by 0.03 eV per atom and volumes by 1% on average. Its competing phases and elements may have used any of our builds. Put on one zero, their energies agreed within 0.13 meV per atom in nine of ten, but about one magnetic run in fifty ended in another state."}, "notes": ["A learned potential took the relaxation's first steps, and DFT finished it. No distortion of lower symmetry was looked for, except any that an order of spins or orbitals brings, so the crystal may be unstable against one.", "The hull is built from a list of measured and predicted phases of these elements, in the same method. Most of those were relaxed by a learned potential and then loosely by DFT, which in a few left the potential's cell as it was.", "The energies of the metals with a U, and of O₂, F₂ and Cl₂, each have a shift that is fitted to measured formation enthalpies.", "A label such as O1 counts that element's sites, in the structure's order.", "The formation energy is relative to bcc Cs, V's fitted energy, orthorhombic S₈ and O₂'s fitted energy.", "Our list of phases has no other structure of this formula, so none was compared.", "In our tests on oxides, the gap in r²SCAN with a U missed measured ones by 0.5 eV on average, and was about as often too wide as too narrow.", "r²SCAN+U can choose the wrong magnetic order, or give one to a crystal that really has none."], "caution": "Some of these results are doubtful; see the notes after them.", "structure": {"cell": {"a": 4.898, "c": 8.845}, "sites": [["Cs", "1a", 0, 0, 0], ["V", "1b", 0, 0, 0.5], ["S", "2d", "1/3", "2/3", 0.3102], ["O", "2d", "1/3", "2/3", 0.1459], ["O", "6g", 0.0713, 0.3614, 0.3666]], "relaxed_in": "r²SCAN+U (U = 1 eV on V)", "before_relaxation": {"source": "a calculated one from the Materials Project", "space_group": "P-3", "cell": {"a": 4.979, "c": 9.003}, "sites": [["Cs", "1a", 0, 0, 0], ["V", "1b", 0, 0, 0.5], ["S", "2d", "1/3", "2/3", 0.3102], ["O", "2d", "1/3", "2/3", 0.1476], ["O", "6g", 0.0772, 0.3623, 0.366]]}}, "values": {"formation_energy_eV_per_atom": -1.987, "energy_above_hull_meV_per_atom": 0, "band_gap_eV": 1.57, "gap_is_direct": false, "least_direct_gap_eV": 1.78, "density_g_per_cm3": 3.4, "volume_Å3_per_atom": 15.31, "magnetic_order": "ferromagnetic", "kind_of_order_is_decided_in_this_method": false, "net_moment_μB_per_formula_unit": 2.0, "dimensions_of_bonding": 3, "is_polar": false, "nearest_neighbours_Å": {"S–O": 1.45, "V–O": 2.01, "Cs–O": 3.11}, "neighbours": {"Cs": "12 O (6 at 3.11 and 6 at 3.63 Å)", "V": "6 O at 2.01 Å [VO₆ octahedron]", "S": "4 O (1 at 1.45 and 3 at 1.49 Å)", "O1": "1 S at 1.45 Å and 3 Cs at 3.11 Å", "O2": "1 S at 1.49 Å, 1 V at 2.01 Å (S–O–V 140°) and 1 Cs at 3.63 Å"}, "shortest_distances_of_other_pairs_Å": {"Cs–S": 3.94}, "lowest_mixture_of_other_formulas": [{"formula": "V2(SO4)3", "space_group": "P2_1/c", "share_of_atoms": 0.708, "formation_energy_eV_per_atom": -1.86, "structure_is_from": "the Materials Project"}, {"formula": "Cs2SO4", "space_group": "Pnma", "share_of_atoms": 0.292, "formation_energy_eV_per_atom": -2.128, "structure_is_from": "the Materials Project"}], "energy_above_that_mixture_meV_per_atom": -49}, "notes_on_the_results": {"notes": ["The lowest orders that were compared lie within 1 meV per magnetic atom of each other, so in this method the crystal would order only below about 10 K, if at all, unless other pairs of spins couple more strongly.", "Through its 6 O, V shares corners with 6 S. Through its 4 O, S shares corners with 3 V. That count leaves out Cs.", "The relaxed crystal is itself among the listed phases, one from the Materials Project, and the Materials Project or the COD lists a sample in its space group.", "The magnetic order is undecided, since the lowest states are too close to rank with confidence.", "Occupations of the d shells' natural orbitals, out of 1 for each spin, with U = 1 eV on V: V, majority 0.99 × 2, 0.21 × 2, 0.14 and minority 0.19 × 2, 0.10, 0.06 × 2.", "The electrons with a U may settle in several states, and this is the lowest that a search found in this cell.", "The band gap is indirect, from L to Γ. Both edges of the gap belong to the majority spin. The least direct gap within one spin lies at L."]}, "run_times": {"relaxation_and_ground_state": ["r²SCAN+U single point, 7 runs: from 6 s (12 atoms, 36 k-points, light settings) to 12 s (24 atoms, 32 k-points, spin-polarised, light settings) on 4 vCPUs (AMD EPYC), summing to 63 s.", "r²SCAN+U single point, 5 runs (spin-polarised): from 8 s (24 atoms, 18 k-points, light settings) to 14 s (24 atoms, 144 k-points) on 16 vCPUs, summing to 49 s.", "r²SCAN+U search for the lowest filling of the orbitals, 2 runs (12 atoms, 18 k-points, spin-polarised, light settings): 7 to 20 s each on 4 vCPUs (AMD EPYC).", "r²SCAN+U relaxation (12 atoms, 75 k-points, spin-polarised, 6 steps): 9 s on 16 vCPUs (AMD EPYC).", "r²SCAN+U single point with band energies, 3 runs (12 atoms, 288 k-points, spin-polarised): from 12 s (bands at 36 k-points) to 16 s (bands at 95 k-points) on 16 vCPUs (AMD EPYC), summing to 42 s.", "Together these used 33 vCPU-minutes."]}}